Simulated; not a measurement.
{"formula": "Sr2Pt4AgGe3", "space_group": "P-4m2", "property": "optical response and colour of a metal", "method": {"name": "r²SCAN", "program": "dft", "known_error": "In our tests on 21 metals, its reflectance near 633 nm missed the measured one by 4 percentage points in the median, but by 19 to 28 in copper, TiN and AuAl₂, and in an earlier test by 38 in VN."}, "notes": ["The spectrum is that of independent particles, without local fields or spin–orbit coupling. The free electrons' damping isn't calculated, but taken as 0.1 eV. The transitions between bands are smeared by 0.1 eV, and their lifetimes, which would smooth peaks and dips, are left out.", "A reflectance is a flat surface's at normal incidence, and the colour is that of its mirror reflection in daylight. They and ε are means over polarisations. The film is free-standing and has that mean ε, and the sunlight is AM1.5G. The sphere is far smaller than the wavelength, and a value for a range is a mean over photon energy. The dip is the lowest clear local minimum from 390 to 750 nm, and its place is only rough.", "The lowest plasmon is taken as the first energy at which ε₁ rises through zero with an ε₂ under 2, or under 5 if that zero is sharp. The strongest peak of energy loss can lie far higher. Over 8 eV ε₁ often grazes zero, so the plasmon can be many eV wide, and another zero could have counted. Its energy hasn't been tested against measurement."], "values": {"unscreened_plasma_energy_of_free_electrons_eV": 4.55, "least_unscreened_plasma_energy_over_polarisations_eV": 3.74, "polarisation_of_plasmon_and_onset": "across c", "lowest_plasmon_eV": 12.87, "interband_onset_eV": null, "reflectance_percent": {"450 nm": 44, "550 nm": 53, "633 nm": 57, "650 nm": 59}, "permittivity_at_633_nm": {"ε1": -6.5, "ε2": 11}, "dip_in_reflectance": {"wavelength_nm": 480, "reflectance_percent": 40}, "interband_ε2": {"0.5 eV": 69, "0.75 eV": 39, "1 eV": 28, "1.25 eV": 18, "1.5 eV": 17, "2 eV": 10, "3 eV": 9.7, "5 eV": 5.2}, "plasmonic_quality_−ε1/ε2_at_633_nm": 0.6, "colour_CIELAB": {"L*": 77, "a*": 2, "b*": 9, "C*": 9}, "sunlight_absorbed_by_an_opaque_piece_percent": 39, "daylight_through_a_10_nm_film_percent": 40, "width_of_hyperbolic_range_eV": 0.0, "absorption_of_a_small_sphere_in_water_um2_per_um3": {"400 to 700 nm": 24, "700 to 1350 nm": 6.9}, "mean_interband_ε2_from_800_to_2500_nm": 30}, "structure": {"cell": {"a": 4.409, "c": 10.337}, "sites": [["Sr", "2g", 0, 0.5, 0.2523], ["Pt", "1a", 0, 0, 0], ["Pt", "1b", 0.5, 0.5, 0], ["Pt", "2g", 0, 0.5, 0.6433], ["Ag", "1c", 0.5, 0.5, 0.5], ["Ge", "1d", 0, 0, 0.5], ["Ge", "2g", 0, 0.5, 0.8792]], "relaxed_in": "r²SCAN", "starting_structure": "a calculated one from the Alexandria database"}, "ground_state": {"method": "r²SCAN", "program": "dft", "energy_above_hull_meV_per_atom": 40, "magnetic_order": "none"}, "notes_on_the_results": {"notes": ["The free electrons' plasma energy is 4.55 eV (4.9 across c and 3.7 along c). The plasmon is given for light polarised across c, where the crystal conducts best. That polarisation's ε₁ first rises through zero at 2.46 eV, but with an ε₂ of 8.2 that is too damped to count as a plasmon. The lowest zero that is sharp, or has little loss, is the plasmon at 12.87 eV.", "Up to 8 eV, the mean ε₂ of the transitions between bands has a local peak of 11 at 2.8 eV. For light polarised across c, the ε₂ of the transitions between bands is already over 1 at 0.3 eV, the lowest energy that is looked at, so no onset is given. A clear window, in which it stays under 1 just above the plasmon, is looked for only where the plasmon lies under 5 eV.", "At 633 nm, by axis, ε is −2.7 + 10i across c and −14 + 12i along c. Depending on the polarisation, it reflects 49% across c and 73% along c, a contrast of 25 points by the unrounded values.", "Between 0.5 and 5 eV, a small sphere of it in water absorbs with its most prominent peak at 2.48 eV, where its cross-section for each volume is 30 μm² per μm³ and ε is −4.8 + 6.9i for the polarisation that absorbs most. By 5 eV that cross-section has risen further, to 61. The sphere's plasmon needs ε₁ near −3.5 and a small ε₂.", "From 6.40 eV to 6.91 eV, ε₁ is negative for one polarisation and positive for another, and that is the widest of several such stretches. But to count as hyperbolic it has to be larger in size than ε₂ in both, and no such range is 0.05 eV wide. Within that stretch it comes nearest at 6.76 eV, where ε is 0.31 + 5.1i across c and −1.0 + 5.2i along c."]}, "run_times": {"this_property": ["r²SCAN single point with independent-particle optics (10 atoms, 294 k-points, 147-point k-mesh for the optics, 169 bands, k·p interpolation between the k-points): 2.0 min on 4 vCPUs (AMD EPYC)."]}}